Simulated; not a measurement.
{"material": "amorphous Y₀.₉Hf₀.₁O₁.₅₅ on GaN", "family": "amorphous insulators on GaN and silicon carbide", "design": {"channel": "GaN", "host": "Y", "guest": "Hf", "share": 0.1, "nitrogen": 0}, "what": "one periodic stack of amorphous Y₀.₉Hf₀.₁O₁.₅₅ and GaN(0001), with two interfaces", "formula": "Ga120Hf4Y36H18N120O71", "method": "Quenched from the melt with the learned potential PET-MAD, and partly relaxed in r²SCAN with the channel's inner planes held. The barriers use this stack's line-up, HSE06 edges for the channel, and dielectric-dependent PBE0 edges for the vibrating glass. The channel is two mirrored halves, whose backs are capped with hydrogen and face each other across a gap.", "check_against_measurements": {"summary": "Barriers for holes were compared with 18 photoemission values from three groups, mostly of simple oxides on GaN. A change of insulator within one group's values was 0.63 eV off, against 1.03 eV for predicting no change, but among the metal oxides alone it was hardly better than predicting no change. Barriers for electrons failed the same check (1.6 eV off, no better than no change), and oxynitrides, the interface's own dipole and the other properties are unchecked.", "properties": {"barrier for holes": {"bar": "missed, with an error in a change of 0.63 eV, where 0.5 was allowed and predicting no change gives 1.03", "least_change_taken_as_resolved": "0.65 eV"}}, "failed": {"barrier for electrons": "an error in a change of 1.63 eV, against a bar of 0.50 and 1.60 for predicting no change"}}, "known_limit": "Against 12 measured cases on GaN and SiC, ten of this method's conduction edges were within about 0.8 eV, as often high as low. MgO's was about 3 eV too low, and that of an oxide of Al and Ti 1.5 eV too high. So a change in the barrier for electrons between insulators was no better than predicting none.", "caveats": ["By our own rule, a cell is partly crystallised if its cations' strongest Bragg peak is over half a perfect crystal's. Glassy ones have 0.15 to 0.4 of it, and some lie between.", "The hybrid's gaps of these glasses can miss those of real films by about 2 eV either way. Silica's is 9.9 eV against a measured 8.9 (Afanas'ev and Stesmans, 2000), and MgO's barriers on GaN are 2.3 eV for holes and 0.1 for electrons, against a measured 1.2 and 2.8 (Supardan and colleagues, 2019)."], "quench_ps": 13.8, "partly_crystallised": false, "strongest_bragg_peak_of_the_cations": 0.316, "barriers_ev": {"electrons": 0.891, "holes": 1.701}, "r2scan_gap_at_one_k_point_ev": 2.262, "largest_force_left_ev_angstrom": 0.042, "structure_from_learned_potential": {"lattice_angstrom": [[9.567, 5.524, 0.0], [-9.567, 5.524, 0.0], [0.0, 0.0, 45.626]], "sites_fractional": [["Ga", 0.9926, 0.4947, 0.6169], ["Ga", 0.164, 0.8322, 0.618], ["Ga", 0.9958, 0.9988, 0.6166], ["Ga", 0.1695, 0.3355, 0.615], ["Ga", 0.326, 0.6634, 0.6135], ["Ga", 0.3281, 0.1628, 0.6129], ["Ga", 0.4983, 0.4992, 0.6156], ["Ga", 0.6618, 0.8286, 0.6153], ["Ga", 0.4965, 0.9917, 0.613], ["Ga", 0.661, 0.3321, 0.6141], ["Ga", 0.8324, 0.6666, 0.6162], ["Ga", 0.8243, 0.1633, 0.6153], ["N", 0.1577, 0.6642, 0.6017], ["N", 0.3288, 0.9946, 0.6009], ["N", 0.1612, 0.1642, 0.6009], ["N", 0.3326, 0.4998, 0.6003], ["N", 0.4965, 0.8264, 0.5998], ["N", 0.4947, 0.3319, 0.6004], ["N", 0.666, 0.6646, 0.6013], ["N", 0.8289, 0.9974, 0.6017], ["N", 0.6611, 0.165, 0.6003], ["N", 0.8296, 0.4985, 0.6014], ["N", 0.9994, 0.8339, 0.6023], ["N", 0.9969, 0.3305, 0.6023], ["Ga", 0.165, 0.6668, 0.5587], ["Ga", 0.3321, 0.9984, 0.5581], ["Ga", 0.1652, 0.1661, 0.5582], ["Ga", 0.3337, 0.4999, 0.5579], ["Ga", 0.5001, 0.8322, 0.5575], ["Ga", 0.4996, 0.3336, 0.5579], ["Ga", 0.6669, 0.6663, 0.5585], ["Ga", 0.8331, 0.9997, 0.5586], ["Ga", 0.6664, 0.1668, 0.5578], ["Ga", 0.8337, 0.5004, 0.5585], ["Ga", 0.0004, 0.8335, 0.5591], ["Ga", 0.9999, 0.3334, 0.5588], ["N", 0.0, 0.5, 0.544], ["N", 0.1667, 0.8333, 0.544], ["N", 0.0, 0.0, 0.544], ["N", 0.1667, 0.3333, 0.544], ["N", 0.3333, 0.6667, 0.544], ["N", 0.3333, 0.1667, 0.544], ["N", 0.5, 0.5, 0.544], ["N", 0.6667, 0.8333, 0.544], ["N", 0.5, 0.0, 0.544], ["N", 0.6667, 0.3333, 0.544], ["N", 0.8333, 0.6667, 0.544], ["N", 0.8333, 0.1667, 0.544], ["Ga", 0.0, 0.5, 0.5011], ["Ga", 0.1667, 0.8333, 0.5011], ["Ga", 0.0, 0.0, 0.5011], ["Ga", 0.1667, 0.3333, 0.5011], ["Ga", 0.3333, 0.6667, 0.5011], ["Ga", 0.3333, 0.1667, 0.5011], ["Ga", 0.5, 0.5, 0.5011], ["Ga", 0.6667, 0.8333, 0.5011], ["Ga", 0.5, 0.0, 0.5011], ["Ga", 0.6667, 0.3333, 0.5011], ["Ga", 0.8333, 0.6667, 0.5011], ["Ga", 0.8333, 0.1667, 0.5011], ["N", 0.1667, 0.6667, 0.4871], ["N", 0.3333, 1.0, 0.4871], ["N", 0.1667, 0.1667, 0.4871], ["N", 0.3333, 0.5, 0.4871], ["N", 0.5, 0.8333, 0.4871], ["N", 0.5, 0.3333, 0.4871], ["N", 0.6667, 0.6667, 0.4871], ["N", 0.8333, 1.0, 0.4871], ["N", 0.6667, 0.1667, 0.4871], ["N", 0.8333, 0.5, 0.4871], ["N", 0.0, 0.8333, 0.4871], ["N", 1.0, 0.3333, 0.4871], ["Ga", 0.1667, 0.6667, 0.4442], ["Ga", 0.3333, 1.0, 0.4442], ["Ga", 0.1667, 0.1667, 0.4442], ["Ga", 0.3333, 0.5, 0.4442], ["Ga", 0.5, 0.8333, 0.4442], ["Ga", 0.5, 0.3333, 0.4442], ["Ga", 0.6667, 0.6667, 0.4442], ["Ga", 0.8333, 1.0, 0.4442], ["Ga", 0.6667, 0.1667, 0.4442], ["Ga", 0.8333, 0.5, 0.4442], ["Ga", 0.0, 0.8333, 0.4442], ["Ga", 1.0, 0.3333, 0.4442], ["N", 0.0, 0.5, 0.4301], ["N", 0.1667, 0.8333, 0.4301], ["N", 0.0, 0.0, 0.4301], ["N", 0.1667, 0.3333, 0.4301], ["N", 0.3333, 0.6667, 0.4301], ["N", 0.3333, 0.1667, 0.4301], ["N", 0.5, 0.5, 0.4301], ["N", 0.6667, 0.8333, 0.4301], ["N", 0.5, 0.0, 0.4301], ["N", 0.6667, 0.3333, 0.4301], ["N", 0.8333, 0.6667, 0.4301], ["N", 0.8333, 0.1667, 0.4301], ["Ga", 0.0, 0.5, 0.3873], ["Ga", 0.1667, 0.8333, 0.3873], ["Ga", 0.0, 0.0, 0.3873], ["Ga", 0.1667, 0.3333, 0.3873], ["Ga", 0.3333, 0.6667, 0.3873], ["Ga", 0.3333, 0.1667, 0.3873], ["Ga", 0.5, 0.5, 0.3873], ["Ga", 0.6667, 0.8333, 0.3873], ["Ga", 0.5, 0.0, 0.3873], ["Ga", 0.6667, 0.3333, 0.3873], ["Ga", 0.8333, 0.6667, 0.3873], ["Ga", 0.8333, 0.1667, 0.3873], ["N", 0.1667, 0.6667, 0.3732], ["N", 0.3333, 1.0, 0.3732], ["N", 0.1667, 0.1667, 0.3732], ["N", 0.3333, 0.5, 0.3732], ["N", 0.5, 0.8333, 0.3732], ["N", 0.5, 0.3333, 0.3732], ["N", 0.6667, 0.6667, 0.3732], ["N", 0.8333, 1.0, 0.3732], ["N", 0.6667, 0.1667, 0.3732], ["N", 0.8333, 0.5, 0.3732], ["N", 0.0, 0.8333, 0.3732], ["N", 1.0, 0.3333, 0.3732], ["H", 0.3333, 1.0, 0.3509], ["H", 0.1667, 0.1667, 0.3509], ["H", 0.3333, 0.5, 0.3509], ["H", 0.5, 0.8333, 0.3509], ["H", 0.6667, 0.6667, 0.3509], ["H", 0.6667, 0.1667, 0.3509], ["H", 0.8333, 0.5, 0.3509], ["H", 0.0, 0.8333, 0.3509], ["H", 1.0, 0.3333, 0.3509], ["Ga", 0.0078, 0.4993, 0.0002], ["Ga", 0.1617, 0.8303, 0.9985], ["Ga", 0.0079, 0.0054, 0.0001], ["Ga", 0.1751, 0.3331, 0.9997], ["Ga", 0.3356, 0.6687, 0.9986], ["Ga", 0.3442, 0.1713, 0.9989], ["Ga", 0.5049, 0.5065, 0.9998], ["Ga", 0.6741, 0.8402, 0.999], ["Ga", 0.5002, 0.0011, 0.9995], ["Ga", 0.6718, 0.3353, 0.0088], ["Ga", 0.8349, 0.6693, 0.9983], ["Ga", 0.8406, 0.1706, 0.001], ["N", 0.1701, 0.6685, 0.014], ["N", 0.3327, 0.9991, 0.0131], ["N", 0.1768, 0.1684, 0.0144], ["N", 0.3373, 0.5036, 0.0138], ["N", 0.5047, 0.8363, 0.0132], ["N", 0.5062, 0.3393, 0.0148], ["N", 0.6718, 0.6724, 0.0138], ["N", 0.8392, 0.0035, 0.0142], ["N", 0.6687, 0.1662, 0.0146], ["N", 0.8396, 0.5038, 0.0137], ["N", 0.9993, 0.8336, 0.0139], ["N", 0.0075, 0.3341, 0.0148], ["Ga", 0.168, 0.6676, 0.0565], ["Ga", 0.3326, 0.9995, 0.0561], ["Ga", 0.1679, 0.1668, 0.0567], ["Ga", 0.3334, 0.5006, 0.0565], ["Ga", 0.5005, 0.833, 0.0562], ["Ga", 0.4982, 0.3339, 0.0578], ["Ga", 0.6676, 0.668, 0.0564], ["Ga", 0.8342, 0.9997, 0.0567], ["Ga", 0.6666, 0.1641, 0.0579], ["Ga", 0.8367, 0.5034, 0.0575], ["Ga", 0.0003, 0.8336, 0.0564], ["Ga", 0.0015, 0.3334, 0.057], ["N", 0.0, 0.5, 0.071], ["N", 0.1667, 0.8333, 0.071], ["N", 0.0, 0.0, 0.071], ["N", 0.1667, 0.3333, 0.071], ["N", 0.3333, 0.6667, 0.071], ["N", 0.3333, 0.1667, 0.071], ["N", 0.5, 0.5, 0.071], ["N", 0.6667, 0.8333, 0.071], ["N", 0.5, 0.0, 0.071], ["N", 0.6667, 0.3333, 0.071], ["N", 0.8333, 0.6667, 0.071], ["N", 0.8333, 0.1667, 0.071], ["Ga", 0.0, 0.5, 0.1138], ["Ga", 0.1667, 0.8333, 0.1138], ["Ga", 0.0, 0.0, 0.1138], ["Ga", 0.1667, 0.3333, 0.1138], ["Ga", 0.3333, 0.6667, 0.1138], ["Ga", 0.3333, 0.1667, 0.1138], ["Ga", 0.5, 0.5, 0.1138], ["Ga", 0.6667, 0.8333, 0.1138], ["Ga", 0.5, 0.0, 0.1138], ["Ga", 0.6667, 0.3333, 0.1138], ["Ga", 0.8333, 0.6667, 0.1138], ["Ga", 0.8333, 0.1667, 0.1138], ["N", 0.1667, 0.6667, 0.1279], ["N", 0.3333, 1.0, 0.1279], ["N", 0.1667, 0.1667, 0.1279], ["N", 0.3333, 0.5, 0.1279], ["N", 0.5, 0.8333, 0.1279], ["N", 0.5, 0.3333, 0.1279], ["N", 0.6667, 0.6667, 0.1279], ["N", 0.8333, 1.0, 0.1279], ["N", 0.6667, 0.1667, 0.1279], ["N", 0.8333, 0.5, 0.1279], ["N", 0.0, 0.8333, 0.1279], ["N", 1.0, 0.3333, 0.1279], ["Ga", 0.1667, 0.6667, 0.1708], ["Ga", 0.3333, 1.0, 0.1708], ["Ga", 0.1667, 0.1667, 0.1708], ["Ga", 0.3333, 0.5, 0.1708], ["Ga", 0.5, 0.8333, 0.1708], ["Ga", 0.5, 0.3333, 0.1708], ["Ga", 0.6667, 0.6667, 0.1708], ["Ga", 0.8333, 1.0, 0.1708], ["Ga", 0.6667, 0.1667, 0.1708], ["Ga", 0.8333, 0.5, 0.1708], ["Ga", 0.0, 0.8333, 0.1708], ["Ga", 1.0, 0.3333, 0.1708], ["N", 0.0, 0.5, 0.1848], ["N", 0.1667, 0.8333, 0.1848], ["N", 0.0, 0.0, 0.1848], ["N", 0.1667, 0.3333, 0.1848], ["N", 0.3333, 0.6667, 0.1848], ["N", 0.3333, 0.1667, 0.1848], ["N", 0.5, 0.5, 0.1848], ["N", 0.6667, 0.8333, 0.1848], ["N", 0.5, 0.0, 0.1848], ["N", 0.6667, 0.3333, 0.1848], ["N", 0.8333, 0.6667, 0.1848], ["N", 0.8333, 0.1667, 0.1848], ["Ga", 0.0, 0.5, 0.2277], ["Ga", 0.1667, 0.8333, 0.2277], ["Ga", 0.0, 0.0, 0.2277], ["Ga", 0.1667, 0.3333, 0.2277], ["Ga", 0.3333, 0.6667, 0.2277], ["Ga", 0.3333, 0.1667, 0.2277], ["Ga", 0.5, 0.5, 0.2277], ["Ga", 0.6667, 0.8333, 0.2277], ["Ga", 0.5, 0.0, 0.2277], ["Ga", 0.6667, 0.3333, 0.2277], ["Ga", 0.8333, 0.6667, 0.2277], ["Ga", 0.8333, 0.1667, 0.2277], ["N", 0.1667, 0.6667, 0.2417], ["N", 0.3333, 1.0, 0.2417], ["N", 0.1667, 0.1667, 0.2417], ["N", 0.3333, 0.5, 0.2417], ["N", 0.5, 0.8333, 0.2417], ["N", 0.5, 0.3333, 0.2417], ["N", 0.6667, 0.6667, 0.2417], ["N", 0.8333, 1.0, 0.2417], ["N", 0.6667, 0.1667, 0.2417], ["N", 0.8333, 0.5, 0.2417], ["N", 0.0, 0.8333, 0.2417], ["N", 1.0, 0.3333, 0.2417], ["H", 0.3333, 1.0, 0.2641], ["H", 0.1667, 0.1667, 0.2641], ["H", 0.3333, 0.5, 0.2641], ["H", 0.5, 0.8333, 0.2641], ["H", 0.6667, 0.6667, 0.2641], ["H", 0.6667, 0.1667, 0.2641], ["H", 0.8333, 0.5, 0.2641], ["H", 0.0, 0.8333, 0.2641], ["H", 1.0, 0.3333, 0.2641], ["Y", 0.3303, 0.9318, 0.8096], ["O", 0.7396, 0.6264, 0.7161], ["O", 0.6115, 0.1176, 0.8855], ["O", 0.9749, 0.4855, 0.658], ["O", 0.0015, 0.9455, 0.8429], ["Y", 0.916, 0.6958, 0.7465], ["Y", 0.6896, 0.6546, 0.868], ["O", 0.3963, 0.2517, 0.8975], ["O", 0.5004, 0.9142, 0.8304], ["O", 0.0372, 0.8145, 0.7875], ["O", 0.157, 0.7621, 0.842], ["O", 0.023, 0.4673, 0.8383], ["Y", 0.2071, 0.1572, 0.9327], ["O", 0.8656, 0.1527, 0.9008], ["O", 0.8587, 0.669, 0.8373], ["Y", 0.8747, 0.852, 0.9319], ["Y", 0.4346, 0.8352, 0.744], ["O", 0.2852, 0.7334, 0.7877], ["O", 0.8341, 0.1283, 0.8395], ["O", 0.8178, 0.213, 0.7739], ["O", 0.3483, 0.1239, 0.8265], ["O", 0.5715, 0.8083, 0.7746], ["Y", 0.6755, 0.0452, 0.9318], ["Y", 0.5798, 0.6288, 0.7481], ["O", 0.1552, 0.2786, 0.9009], ["Y", 0.4999, 0.1388, 0.6748], ["O", 0.7211, 0.316, 0.7199], ["O", 0.5897, 0.7873, 0.7148], ["O", 0.0068, 0.484, 0.9605], ["O", 0.5202, 0.016, 0.7141], ["O", 0.9923, 0.9985, 0.6579], ["Y", 0.5566, 0.3854, 0.9308], ["Y", 0.01, 0.2766, 0.8063], ["Y", 0.1573, 0.0015, 0.6855], ["O", 0.0301, 0.47, 0.8981], ["Y", 0.3357, 0.3003, 0.8021], ["O", 0.8305, 0.6622, 0.9577], ["Y", 0.529, 0.1921, 0.745], ["O", 0.3293, 0.5986, 0.8587], ["O", 0.7494, 0.4016, 0.9127], ["Hf", 0.8793, 0.8335, 0.8081], ["O", 0.5003, 0.9732, 0.6528], ["Hf", 0.8953, 0.3788, 0.7458], ["O", 0.3931, 0.5172, 0.781], ["O", 0.6513, 0.8138, 0.6565], ["Hf", 0.0378, 0.8214, 0.8699], ["O", 0.346, 0.6852, 0.958], ["O", 0.503, 0.4498, 0.8381], ["Y", 0.497, 0.2034, 0.862], ["Hf", 0.1586, 0.6056, 0.868], ["Y", 0.0076, 0.1182, 0.8697], ["O", 0.0166, 0.3292, 0.722], ["Y", 0.6873, 0.0147, 0.7965], ["O", 0.7476, 0.6733, 0.7802], ["Y", 0.6919, 0.4698, 0.8072], ["O", 0.5, 0.0095, 0.9592], ["O", 0.3797, 0.1628, 0.7105], ["O", 0.1377, 0.8066, 0.9586], ["O", 0.3042, 0.655, 0.6534], ["Y", 0.8243, 0.3104, 0.8741], ["O", 0.6942, 0.3364, 0.8418], ["Y", 0.0208, 0.3215, 0.9343], ["Y", 0.9981, 0.2214, 0.6795], ["Y", 0.4451, 0.6849, 0.8126], ["O", 0.8367, 0.1797, 0.9613], ["Y", 0.0601, 0.6189, 0.8013], ["O", 0.167, 0.8358, 0.66], ["Y", 0.4525, 0.644, 0.6807], ["O", 0.0226, 0.015, 0.96], ["O", 0.52, 0.5203, 0.9603], ["O", 0.9765, 0.5722, 0.7187], ["Y", 0.8142, 0.8135, 0.6862], ["O", 0.3891, 0.205, 0.9595], ["O", 0.5237, 0.3389, 0.7769], ["O", 0.8624, 0.5042, 0.7758], ["O", 0.7231, 0.8342, 0.8969], ["O", 0.1486, 0.1866, 0.707], ["O", 0.2884, 0.6521, 0.7174], ["O", 0.5253, 0.5364, 0.9008], ["Y", 0.3471, 0.3233, 0.6835], ["O", 0.1509, 0.7489, 0.8978], ["Y", 0.9968, 0.0775, 0.7427], ["O", 0.1893, 0.3384, 0.6553], ["Y", 0.2251, 0.4445, 0.7447], ["O", 0.8795, 0.7028, 0.896], ["O", 0.4103, 0.4836, 0.7173], ["Y", 0.3369, 0.4027, 0.8728], ["O", 0.49, 0.8477, 0.9075], ["O", 0.4937, 0.4999, 0.656], ["O", 0.1803, 0.3151, 0.96], ["O", 0.6897, 0.8579, 0.9575], ["O", 0.3259, 0.1501, 0.6536], ["Y", 0.5169, 0.6852, 0.9322], ["Y", 0.9524, 0.5935, 0.9293], ["O", 0.8383, 0.6711, 0.6568], ["Y", 0.7961, 0.4886, 0.6836], ["O", 0.0725, 0.4548, 0.7757], ["Y", 0.6363, 0.9408, 0.8678], ["O", 0.8511, 0.0298, 0.7072], ["O", 0.6466, 0.33, 0.6547], ["O", 0.6757, 0.7931, 0.8334], ["O", 0.0021, 0.8916, 0.7207], ["O", 0.8053, 0.1527, 0.6557], ["O", 0.4891, 0.0222, 0.7751], ["Y", 0.1474, 0.65, 0.6822], ["O", 0.1505, 0.2466, 0.7734], ["Y", 0.6589, 0.9834, 0.6849], ["Y", 0.3202, 0.8434, 0.9345], ["O", 0.1691, 0.2772, 0.8378], ["O", 0.8831, 0.9958, 0.7868], ["O", 0.0689, 0.9799, 0.8992]]}, "structure_after_r2scan": {"lattice_angstrom": [[9.567, 5.524, 0.0], [-9.567, 5.524, 0.0], [0.0, 0.0, 45.626]], "sites_fractional": [["Ga", 0.9932, 0.495, 0.6165], ["Ga", 0.1647, 0.8322, 0.6176], ["Ga", 0.9974, 0.9989, 0.6163], ["Ga", 0.1707, 0.3357, 0.615], ["Ga", 0.3268, 0.6639, 0.6135], ["Ga", 0.33, 0.1629, 0.6131], ["Ga", 0.4991, 0.4992, 0.6154], ["Ga", 0.6626, 0.8287, 0.6152], ["Ga", 0.4974, 0.9929, 0.6134], ["Ga", 0.6623, 0.3328, 0.6135], ["Ga", 0.8333, 0.667, 0.6156], ["Ga", 0.825, 0.1631, 0.6153], ["N", 0.1587, 0.6643, 0.6015], ["N", 0.3298, 0.9947, 0.6009], ["N", 0.163, 0.1645, 0.6011], ["N", 0.3336, 0.5005, 0.6003], ["N", 0.4975, 0.8275, 0.6001], ["N", 0.4954, 0.332, 0.6003], ["N", 0.6664, 0.6649, 0.6011], ["N", 0.8299, 0.9973, 0.6018], ["N", 0.6622, 0.1654, 0.6003], ["N", 0.8307, 0.4992, 0.601], ["N", 0.0005, 0.8343, 0.602], ["N", 0.9978, 0.3304, 0.6023], ["Ga", 0.165, 0.6667, 0.5586], ["Ga", 0.3323, 0.9985, 0.5581], ["Ga", 0.1656, 0.1662, 0.5582], ["Ga", 0.3337, 0.5, 0.5579], ["Ga", 0.5001, 0.8324, 0.5577], ["Ga", 0.4995, 0.3337, 0.5578], ["Ga", 0.6668, 0.6664, 0.5584], ["Ga", 0.8331, 0.9996, 0.5587], ["Ga", 0.6664, 0.1667, 0.5578], ["Ga", 0.8336, 0.5005, 0.5583], ["Ga", 0.0006, 0.8337, 0.5589], ["Ga", 0.9999, 0.3333, 0.5589], ["N", 0.0, 0.5, 0.544], ["N", 0.1667, 0.8333, 0.544], ["N", 0.0, 0.0, 0.544], ["N", 0.1667, 0.3333, 0.544], ["N", 0.3333, 0.6667, 0.544], ["N", 0.3333, 0.1667, 0.544], ["N", 0.5, 0.5, 0.544], ["N", 0.6667, 0.8333, 0.544], ["N", 0.5, 0.0, 0.544], ["N", 0.6667, 0.3333, 0.544], ["N", 0.8333, 0.6667, 0.544], ["N", 0.8333, 0.1667, 0.544], ["Ga", 0.0, 0.5, 0.5011], ["Ga", 0.1667, 0.8333, 0.5011], ["Ga", 0.0, 0.0, 0.5011], ["Ga", 0.1667, 0.3333, 0.5011], ["Ga", 0.3333, 0.6667, 0.5011], ["Ga", 0.3333, 0.1667, 0.5011], ["Ga", 0.5, 0.5, 0.5011], ["Ga", 0.6667, 0.8333, 0.5011], ["Ga", 0.5, 0.0, 0.5011], ["Ga", 0.6667, 0.3333, 0.5011], ["Ga", 0.8333, 0.6667, 0.5011], ["Ga", 0.8333, 0.1667, 0.5011], ["N", 0.1667, 0.6667, 0.4871], ["N", 0.3333, 1.0, 0.4871], ["N", 0.1667, 0.1667, 0.4871], ["N", 0.3333, 0.5, 0.4871], ["N", 0.5, 0.8333, 0.4871], ["N", 0.5, 0.3333, 0.4871], ["N", 0.6667, 0.6667, 0.4871], ["N", 0.8333, 1.0, 0.4871], ["N", 0.6667, 0.1667, 0.4871], ["N", 0.8333, 0.5, 0.4871], ["N", 0.0, 0.8333, 0.4871], ["N", 1.0, 0.3333, 0.4871], ["Ga", 0.1667, 0.6667, 0.4442], ["Ga", 0.3333, 1.0, 0.4442], ["Ga", 0.1667, 0.1667, 0.4442], ["Ga", 0.3333, 0.5, 0.4442], ["Ga", 0.5, 0.8333, 0.4442], ["Ga", 0.5, 0.3333, 0.4442], ["Ga", 0.6667, 0.6667, 0.4442], ["Ga", 0.8333, 1.0, 0.4442], ["Ga", 0.6667, 0.1667, 0.4442], ["Ga", 0.8333, 0.5, 0.4442], ["Ga", 0.0, 0.8333, 0.4442], ["Ga", 1.0, 0.3333, 0.4442], ["N", 0.0, 0.5, 0.4301], ["N", 0.1667, 0.8333, 0.4301], ["N", 0.0, 0.0, 0.4301], ["N", 0.1667, 0.3333, 0.4301], ["N", 0.3333, 0.6667, 0.4301], ["N", 0.3333, 0.1667, 0.4301], ["N", 0.5, 0.5, 0.4301], ["N", 0.6667, 0.8333, 0.4301], ["N", 0.5, 0.0, 0.4301], ["N", 0.6667, 0.3333, 0.4301], ["N", 0.8333, 0.6667, 0.4301], ["N", 0.8333, 0.1667, 0.4301], ["Ga", 0.0, 0.5, 0.3873], ["Ga", 0.1667, 0.8333, 0.3873], ["Ga", 0.0, 0.0, 0.3873], ["Ga", 0.1667, 0.3333, 0.3873], ["Ga", 0.3333, 0.6667, 0.3873], ["Ga", 0.3333, 0.1667, 0.3873], ["Ga", 0.5, 0.5, 0.3873], ["Ga", 0.6667, 0.8333, 0.3873], ["Ga", 0.5, 0.0, 0.3873], ["Ga", 0.6667, 0.3333, 0.3873], ["Ga", 0.8333, 0.6667, 0.3873], ["Ga", 0.8333, 0.1667, 0.3873], ["N", 0.1667, 0.6667, 0.3732], ["N", 0.3333, 1.0, 0.3732], ["N", 0.1667, 0.1667, 0.3732], ["N", 0.3333, 0.5, 0.3732], ["N", 0.5, 0.8333, 0.3732], ["N", 0.5, 0.3333, 0.3732], ["N", 0.6667, 0.6667, 0.3732], ["N", 0.8333, 1.0, 0.3732], ["N", 0.6667, 0.1667, 0.3732], ["N", 0.8333, 0.5, 0.3732], ["N", 0.0, 0.8333, 0.3732], ["N", 1.0, 0.3333, 0.3732], ["H", 0.3333, 1.0, 0.3509], ["H", 0.1667, 0.1667, 0.3509], ["H", 0.3333, 0.5, 0.3509], ["H", 0.5, 0.8333, 0.3509], ["H", 0.6667, 0.6667, 0.3509], ["H", 0.6667, 0.1667, 0.3509], ["H", 0.8333, 0.5, 0.3509], ["H", 0.0, 0.8333, 0.3509], ["H", 1.0, 0.3333, 0.3509], ["Ga", 0.0065, 0.4996, 0.9998], ["Ga", 0.1602, 0.8305, 0.9984], ["Ga", 0.0059, 0.0053, 0.9999], ["Ga", 0.1729, 0.3329, 0.9995], ["Ga", 0.3342, 0.6681, 0.9985], ["Ga", 0.3425, 0.1714, 0.9988], ["Ga", 0.5036, 0.5067, 0.9996], ["Ga", 0.6726, 0.8402, 0.9988], ["Ga", 0.4982, 0.0006, 0.9994], ["Ga", 0.6706, 0.3354, 0.0085], ["Ga", 0.8335, 0.6693, 0.9982], ["Ga", 0.8384, 0.1706, 0.0008], ["N", 0.1692, 0.6686, 0.0138], ["N", 0.3314, 0.9995, 0.0131], ["N", 0.175, 0.1683, 0.0142], ["N", 0.3358, 0.5031, 0.0136], ["N", 0.5033, 0.8358, 0.0132], ["N", 0.5049, 0.3395, 0.0147], ["N", 0.6707, 0.6726, 0.0136], ["N", 0.8377, 0.0038, 0.014], ["N", 0.667, 0.166, 0.0146], ["N", 0.8387, 0.5041, 0.0135], ["N", 0.998, 0.8339, 0.0138], ["N", 0.0058, 0.3343, 0.0146], ["Ga", 0.1679, 0.6676, 0.0563], ["Ga", 0.3322, 0.9995, 0.0561], ["Ga", 0.1675, 0.1668, 0.0566], ["Ga", 0.3331, 0.5006, 0.0563], ["Ga", 0.5004, 0.833, 0.0561], ["Ga", 0.4981, 0.334, 0.0577], ["Ga", 0.6676, 0.6681, 0.0563], ["Ga", 0.8339, 0.9997, 0.0566], ["Ga", 0.6664, 0.1641, 0.0578], ["Ga", 0.8366, 0.5035, 0.0574], ["Ga", 0.0, 0.8337, 0.0563], ["Ga", 0.0015, 0.3336, 0.0568], ["N", 0.0, 0.5, 0.071], ["N", 0.1667, 0.8333, 0.071], ["N", 0.0, 0.0, 0.071], ["N", 0.1667, 0.3333, 0.071], ["N", 0.3333, 0.6667, 0.071], ["N", 0.3333, 0.1667, 0.071], ["N", 0.5, 0.5, 0.071], ["N", 0.6667, 0.8333, 0.071], ["N", 0.5, 0.0, 0.071], ["N", 0.6667, 0.3333, 0.071], ["N", 0.8333, 0.6667, 0.071], ["N", 0.8333, 0.1667, 0.071], ["Ga", 0.0, 0.5, 0.1138], ["Ga", 0.1667, 0.8333, 0.1138], ["Ga", 0.0, 0.0, 0.1138], ["Ga", 0.1667, 0.3333, 0.1138], ["Ga", 0.3333, 0.6667, 0.1138], ["Ga", 0.3333, 0.1667, 0.1138], ["Ga", 0.5, 0.5, 0.1138], ["Ga", 0.6667, 0.8333, 0.1138], ["Ga", 0.5, 0.0, 0.1138], ["Ga", 0.6667, 0.3333, 0.1138], ["Ga", 0.8333, 0.6667, 0.1138], ["Ga", 0.8333, 0.1667, 0.1138], ["N", 0.1667, 0.6667, 0.1279], ["N", 0.3333, 1.0, 0.1279], ["N", 0.1667, 0.1667, 0.1279], ["N", 0.3333, 0.5, 0.1279], ["N", 0.5, 0.8333, 0.1279], ["N", 0.5, 0.3333, 0.1279], ["N", 0.6667, 0.6667, 0.1279], ["N", 0.8333, 1.0, 0.1279], ["N", 0.6667, 0.1667, 0.1279], ["N", 0.8333, 0.5, 0.1279], ["N", 0.0, 0.8333, 0.1279], ["N", 1.0, 0.3333, 0.1279], ["Ga", 0.1667, 0.6667, 0.1708], ["Ga", 0.3333, 1.0, 0.1708], ["Ga", 0.1667, 0.1667, 0.1708], ["Ga", 0.3333, 0.5, 0.1708], ["Ga", 0.5, 0.8333, 0.1708], ["Ga", 0.5, 0.3333, 0.1708], ["Ga", 0.6667, 0.6667, 0.1708], ["Ga", 0.8333, 1.0, 0.1708], ["Ga", 0.6667, 0.1667, 0.1708], ["Ga", 0.8333, 0.5, 0.1708], ["Ga", 0.0, 0.8333, 0.1708], ["Ga", 1.0, 0.3333, 0.1708], ["N", 0.0, 0.5, 0.1848], ["N", 0.1667, 0.8333, 0.1848], ["N", 0.0, 0.0, 0.1848], ["N", 0.1667, 0.3333, 0.1848], ["N", 0.3333, 0.6667, 0.1848], ["N", 0.3333, 0.1667, 0.1848], ["N", 0.5, 0.5, 0.1848], ["N", 0.6667, 0.8333, 0.1848], ["N", 0.5, 0.0, 0.1848], ["N", 0.6667, 0.3333, 0.1848], ["N", 0.8333, 0.6667, 0.1848], ["N", 0.8333, 0.1667, 0.1848], ["Ga", 0.0, 0.5, 0.2277], ["Ga", 0.1667, 0.8333, 0.2277], ["Ga", 0.0, 0.0, 0.2277], ["Ga", 0.1667, 0.3333, 0.2277], ["Ga", 0.3333, 0.6667, 0.2277], ["Ga", 0.3333, 0.1667, 0.2277], ["Ga", 0.5, 0.5, 0.2277], ["Ga", 0.6667, 0.8333, 0.2277], ["Ga", 0.5, 0.0, 0.2277], ["Ga", 0.6667, 0.3333, 0.2277], ["Ga", 0.8333, 0.6667, 0.2277], ["Ga", 0.8333, 0.1667, 0.2277], ["N", 0.1667, 0.6667, 0.2417], ["N", 0.3333, 1.0, 0.2417], ["N", 0.1667, 0.1667, 0.2417], ["N", 0.3333, 0.5, 0.2417], ["N", 0.5, 0.8333, 0.2417], ["N", 0.5, 0.3333, 0.2417], ["N", 0.6667, 0.6667, 0.2417], ["N", 0.8333, 1.0, 0.2417], ["N", 0.6667, 0.1667, 0.2417], ["N", 0.8333, 0.5, 0.2417], ["N", 0.0, 0.8333, 0.2417], ["N", 1.0, 0.3333, 0.2417], ["H", 0.3333, 1.0, 0.2641], ["H", 0.1667, 0.1667, 0.2641], ["H", 0.3333, 0.5, 0.2641], ["H", 0.5, 0.8333, 0.2641], ["H", 0.6667, 0.6667, 0.2641], ["H", 0.6667, 0.1667, 0.2641], ["H", 0.8333, 0.5, 0.2641], ["H", 0.0, 0.8333, 0.2641], ["H", 1.0, 0.3333, 0.2641], ["Y", 0.3289, 0.9304, 0.8101], ["O", 0.7379, 0.6294, 0.7156], ["O", 0.6074, 0.1164, 0.8845], ["O", 0.9748, 0.4883, 0.6574], ["O", 0.9975, 0.9434, 0.8428], ["Y", 0.9121, 0.6949, 0.7462], ["Y", 0.6857, 0.6528, 0.8677], ["O", 0.391, 0.251, 0.8972], ["O", 0.4991, 0.9119, 0.8299], ["O", 0.0337, 0.8145, 0.787], ["O", 0.154, 0.7611, 0.8418], ["O", 0.0221, 0.4661, 0.8374], ["Y", 0.2023, 0.1554, 0.9326], ["O", 0.8597, 0.1485, 0.9005], ["O", 0.8548, 0.667, 0.8367], ["Y", 0.871, 0.8497, 0.9317], ["Y", 0.4307, 0.8326, 0.7441], ["O", 0.2821, 0.7311, 0.7881], ["O", 0.8312, 0.1291, 0.8391], ["O", 0.81, 0.2115, 0.7727], ["O", 0.3477, 0.124, 0.8264], ["O", 0.5679, 0.8057, 0.7745], ["Y", 0.6711, 0.0438, 0.9316], ["Y", 0.5766, 0.6286, 0.7479], ["O", 0.15, 0.2763, 0.9006], ["Y", 0.5095, 0.1471, 0.6759], ["O", 0.7178, 0.3159, 0.7186], ["O", 0.5842, 0.7874, 0.715], ["O", 0.0035, 0.4829, 0.9601], ["O", 0.5191, 0.0153, 0.7146], ["O", 0.9967, 0.0007, 0.6577], ["Y", 0.551, 0.3837, 0.9306], ["Y", 0.0053, 0.2751, 0.8056], ["Y", 0.1624, 0.002, 0.6854], ["O", 0.0242, 0.467, 0.8976], ["Y", 0.3323, 0.2995, 0.802], ["O", 0.8278, 0.6611, 0.9575], ["Y", 0.5306, 0.1911, 0.7456], ["O", 0.3255, 0.5982, 0.859], ["O", 0.7435, 0.3984, 0.9125], ["Hf", 0.8758, 0.8323, 0.8079], ["O", 0.5021, 0.9792, 0.6532], ["Hf", 0.893, 0.3789, 0.7449], ["O", 0.389, 0.5155, 0.7806], ["O", 0.6518, 0.8148, 0.6564], ["Hf", 0.0338, 0.8194, 0.8698], ["O", 0.3433, 0.6826, 0.9578], ["O", 0.4991, 0.4492, 0.8376], ["Y", 0.4955, 0.2062, 0.8619], ["Hf", 0.1535, 0.6029, 0.8676], ["Y", 0.0034, 0.1161, 0.8695], ["O", 0.0147, 0.3316, 0.7206], ["Y", 0.684, 0.0128, 0.7961], ["O", 0.7446, 0.673, 0.7799], ["Y", 0.6888, 0.47, 0.8068], ["O", 0.4955, 0.0055, 0.9591], ["O", 0.383, 0.1655, 0.7109], ["O", 0.1357, 0.8073, 0.9586], ["O", 0.3051, 0.6568, 0.6534], ["Y", 0.8205, 0.3073, 0.8735], ["O", 0.6924, 0.3373, 0.8413], ["Y", 0.015, 0.3188, 0.934], ["Y", 0.9983, 0.2178, 0.6793], ["Y", 0.4419, 0.6829, 0.8125], ["O", 0.8313, 0.179, 0.9611], ["Y", 0.0567, 0.6178, 0.8009], ["O", 0.1645, 0.8344, 0.6594], ["Y", 0.4519, 0.6432, 0.6807], ["O", 0.0174, 0.0138, 0.9596], ["O", 0.5171, 0.5204, 0.96], ["O", 0.9733, 0.5725, 0.7182], ["Y", 0.8177, 0.816, 0.6856], ["O", 0.3847, 0.2045, 0.9592], ["O", 0.5206, 0.3377, 0.7768], ["O", 0.8584, 0.5034, 0.7751], ["O", 0.7196, 0.8318, 0.8964], ["O", 0.1496, 0.1858, 0.7071], ["O", 0.2842, 0.6499, 0.7176], ["O", 0.5213, 0.5348, 0.9004], ["Y", 0.3486, 0.3236, 0.6836], ["O", 0.1458, 0.7461, 0.8976], ["Y", 0.9971, 0.073, 0.7425], ["O", 0.1901, 0.3383, 0.6553], ["Y", 0.2215, 0.4415, 0.7442], ["O", 0.875, 0.7004, 0.8957], ["O", 0.4079, 0.4842, 0.7169], ["Y", 0.3319, 0.401, 0.8727], ["O", 0.4873, 0.8474, 0.9074], ["O", 0.4942, 0.5001, 0.6558], ["O", 0.1747, 0.3135, 0.9598], ["O", 0.6874, 0.8569, 0.9573], ["O", 0.3312, 0.1514, 0.6539], ["Y", 0.5148, 0.6847, 0.9319], ["Y", 0.947, 0.5903, 0.9289], ["O", 0.838, 0.6731, 0.6561], ["Y", 0.7974, 0.4925, 0.6829], ["O", 0.0676, 0.4531, 0.7748], ["Y", 0.6317, 0.939, 0.8677], ["O", 0.8514, 0.0273, 0.7071], ["O", 0.6499, 0.3348, 0.654], ["O", 0.6735, 0.7917, 0.8329], ["O", 0.0039, 0.8909, 0.7202], ["O", 0.8056, 0.1509, 0.6556], ["O", 0.4846, 0.0183, 0.7752], ["Y", 0.1467, 0.6498, 0.682], ["O", 0.1467, 0.2452, 0.7731], ["Y", 0.6578, 0.9822, 0.6854], ["Y", 0.3158, 0.8395, 0.9346], ["O", 0.1653, 0.2764, 0.8375], ["O", 0.8805, 0.9956, 0.7865], ["O", 0.0654, 0.9776, 0.8989]]}, "definitions": "The barrier for holes is the channel's valence edge less the insulator's, and that for electrons is the insulator's conduction edge less the channel's. By our own rule, the glass's valence edge passes over one filled level for every 20 anions, which in oxides usually puts it 0.2 to 0.7 eV under the highest, and with nitrogen can put it further. Its conduction edge passes over up to as many empty levels that are spread over fewer than ten atoms.", "run_times": ["r²SCAN and HSE06 on the channel's crystal (4 atoms): 11 s on 16 vCPUs (Intel Xeon).", "melt, quench and vibrations of the glass with PET-MAD, 6 runs (102 atoms): 1,525 to 1,653 s each on 4 vCPUs (AMD EPYC).", "r²SCAN relaxation of the glass in the DFT code, 6 runs (102 atoms): 103 to 610 s each on 16 vCPUs (AMD EPYC, Intel Xeon).", "levels of the glass in the DFT code, once with HSE06 and twice with dielectric-dependent PBE0, 6 runs (102 atoms): 237 to 523 s each on 16 vCPUs (AMD EPYC).", "melt and quench of the insulator on the channel with PET-MAD, 10 runs (279 atoms): 675 to 1,800 s each on 16 vCPUs (AMD EPYC, Intel Xeon).", "r²SCAN relaxation of the stack in the DFT code, 10 runs (369 atoms): 361 to 795 s each on 16 vCPUs (AMD EPYC, Intel Xeon)."]}